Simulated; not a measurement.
{"formula": "BaCu2Sb2", "space_group": "C2/m", "property": "relaxed structure and formation energy", "method": {"name": "r²SCAN", "program": "dft", "known_error": "On compounds other than oxides and halides in our tests, it missed measured formation enthalpies by 0.06 eV per atom and volumes by 1.6% on average. Its competing phases and elements may have used any of our builds. Put on one zero, their energies agreed within 0.13 meV per atom in nine of ten, but about one magnetic run in fifty ended in another state."}, "notes": ["A learned potential took the relaxation's first steps, and DFT finished it. No distortion of lower symmetry was looked for, except any that an order of spins or orbitals brings, so the crystal may be unstable against one.", "The values with spin–orbit coupling rest on a further run, with no atom moved. All the others leave it out.", "The hull is built from a list of measured and predicted phases of these elements, in the same method. Most of those were relaxed by a learned potential and then loosely by DFT, which in a few left the potential's cell as it was.", "In our tests the cohesive energies of 22 transition metals missed by 0.4 eV per atom on average, and a compound carries its elements' errors in proportion.", "The states at the Fermi level are averaged over about 0.1 eV.", "The formation energy is relative to bcc Ba, fcc Cu and rhombohedral Sb."], "values": {"formation_energy_eV_per_atom": -0.549, "energy_above_hull_meV_per_atom": 0, "cohesive_energy_eV_per_atom": 3.53, "band_gap_eV": 0.0, "states_at_fermi_level_per_eV_per_atom": 0.25, "unenhanced_sommerfeld_coefficient_mJ_per_K2_per_mol_of_atoms": 0.58, "density_g_per_cm3": 7.02, "volume_Å3_per_atom": 24.04, "magnetic_order": "none", "formation_energy_with_spin_orbit_eV_per_atom": -0.548, "band_gap_with_spin_orbit_eV": 0.0, "states_at_fermi_level_with_spin_orbit_per_eV_per_atom": 0.25, "dimensions_of_bonding": 3, "is_polar": false, "nearest_neighbours_Å": {"Cu–Sb": 2.62, "Ba–Cu": 3.38}, "neighbours": {"Ba": "6 Cu (2 at 3.38 and 4 at 3.67 Å) and 8 Sb (4 at 3.47 and 4 at 3.79 Å) [2 more Sb at 4.13 Å]", "Cu": "4 Sb (1 at 2.62, 2 at 2.65 and 1 at 2.72 Å), 2 Cu at 2.72 Å and 3 Ba (1 at 3.38 and 2 at 3.67 Å)", "Sb": "4 Cu (1 at 2.62, 2 at 2.65 and 1 at 2.72 Å), 3 Sb (1 at 3.28 and 2 at 3.73 Å) and 4 Ba (2 at 3.47 and 2 at 3.79 Å) [1 more Ba at 4.13 Å]"}, "lowest_mixture_of_other_formulas": [{"formula": "BaSb2", "space_group": "P2_1/m", "share_of_atoms": 0.6, "formation_energy_eV_per_atom": -0.895, "structure_is_from": "the Materials Project"}, {"formula": "Cu", "share_of_atoms": 0.4}], "energy_above_that_mixture_meV_per_atom": -12}, "structure": {"cell": {"a": 12.234, "b": 4.483, "c": 4.687, "beta": 110.71}, "sites": [["Ba", "2a", 0, 0, 0], ["Cu", "4i", 0.2473, 0, 0.8324], ["Sb", "4i", 0.3585, 0, 0.4233]], "relaxed_in": "r²SCAN", "before_relaxation": {"source": "a guess, made by putting other elements into another crystal's structure, and relaxing or resizing it with learned potentials", "space_group": "C2/m", "cell": {"a": 12.151, "b": 4.462, "c": 4.679, "beta": 110.23}, "sites": [["Ba", "2a", 0, 0, 0], ["Cu", "4i", 0.2488, 0, 0.8314], ["Sb", "4i", 0.3609, 0, 0.4188]]}}, "notes_on_the_results": {"notes": ["Another structure of this formula, one from the Materials Project in space group P4/nmm, lies 3 meV per atom above the crystal, which counts as a tie, and its volume is about 2% smaller.", "The relaxed crystal is itself among the listed phases, one built by analogy with a form of BaNi₂As₂.", "No lower state came from starting with parallel spins.", "Its electrons could fill whole bands, but these overlap the next by at least 1.25 eV."]}, "run_times": {"relaxation_and_ground_state": ["The learned potential PET-MAD, first guess at the structure, which DFT may not use (5 atoms): 13 s on 4 vCPUs (AMD EPYC).", "r²SCAN single point, 5 runs (5 atoms): from 10 s (75 k-points, spin-polarised) to 31 s (880 k-points) on 4 vCPUs (Intel Xeon), summing to 89 s.", "r²SCAN relaxation (5 atoms, 320 k-points, 5 steps): 13 s on 16 vCPUs (Intel Xeon).", "r²SCAN single point with band energies (5 atoms, 392 k-points, bands at 432 k-points): 5 s on 16 vCPUs (AMD EPYC).", "r²SCAN single point with density of states (5 atoms, 147 k-points, 1,176-point k-mesh for the density of states): 23 s on 4 vCPUs (Intel Xeon).", "r²SCAN+SOC single point with density of states (5 atoms, 147 k-points, 1,176-point k-mesh for the density of states): 29 s on 16 vCPUs (Intel Xeon).", "Together these used 21 vCPU-minutes."]}}